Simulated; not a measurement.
{"material": "amorphous As₃₁Ge₅Se₆₄", "family": "selector and phase-change alloys", "design": {"base": "Se", "second": "As", "second_percent": 31, "third": "Ge", "third_percent": 5, "fourth": null, "fourth_percent": 0}, "nominal_atomic_percent": {"As": 31.0, "Ge": 5.0, "Se": 64.0}, "method": "One cell of this glass, which learned potentials quenched from the melt and DFT then relaxed. One cell's values scatter about the glass's. The melts were cooled under a load, which was chosen to bring six trial glasses near their measured densities. So fast a quench leaves more disorder than a real glass has, and the composition may really crystallise or unmix. VASP then calculated the cells in r²SCAN+rVV10 at one k-point, without spin. A cell counts as relaxed if no force is over 0.15 eV/Å. A learned potential proposes how the ions follow a strain or a field, and directions in which it slides are pinned. That can leave one cell's modulus a fifth too high. The moduli are Voigt's averages, an upper bound. Neighbours are counted within 0.4 Å of the sum of their covalent radii but not across four-membered rings, and their means are over the atoms. The mean bond length averages each kind of bond's median. The formation energy is from the elements' crystals and molecules, whose runs had their own cutoff and k-meshes, with no correction. The electrons' responses are plain r²SCAN's. The spectrum is of independent electrons on a finer mesh, with the empty bands raised by HSE06's shift. Tauc's line is fitted where α is 100,000 to 400,000 per cm. The index is at 1550 nm, from that spectrum alone. The index leaves out the defects' absorption, below the Tauc gap or under 0.25 eV in r²SCAN. A nearly gapless cell's index can be a fifth from the others'.", "check_against_measurements": {"summary": "Against measurements on chalcogenide films and glasses, this method's mean error, and its root-mean-square error in a change, were: density 3% low and 4% (32 cases, and 1 with no value); Young's modulus 14% low and 20% (32 cases); index 7% high and 11% (18 cases); dielectric constant κ 4% high and 24% (8 cases, and 2 with no value); Tauc gap 22% low and 29% (27 cases). Over amorphous materials of all sorts, they were 1% high and 2% for 50 bond lengths, and 1% high and 13% for 53 coordination numbers. Between like materials the Tauc gap did no better than predicting no change. There were too few cases to judge dielectric constant κ. No formation energy or thermal conductivity was compared.", "properties": {"density": {"bar": "met", "least_change_taken_as_resolved": "10%"}, "Young's modulus": {"bar": "missed, with an error in a change of 20%, against a bar of 13% and 44% for predicting no change", "least_change_taken_as_resolved": "22%"}, "refractive index": {"bar": "missed, with an error in a change of 11%, against a bar of 3.5% and 22% for predicting no change", "least_change_taken_as_resolved": "13%"}, "mean bond length": {"bar": "missed, with an error in a change of 2.7% among films, against a bar of 2% and 22% for predicting no change", "least_change_taken_as_resolved": "4%"}, "mean coordination number": {"bar": "missed, with an error in a change of 13% (15% among films), against a bar of 10% and 69% for predicting no change", "least_change_taken_as_resolved": "17%"}}, "failed": {"Tauc gap, between like materials": "an error in a change of 29%, against a bar of 9% and 24% for predicting no change"}}, "atoms_in_the_cell": {"As": 32, "Ge": 5, "Se": 66}, "density_g_per_cm3": 4.322, "youngs_modulus_gpa": 12.08, "mean_coordination": 2.427, "mean_bond_length_angstrom": 2.412, "formation_energy_ev_per_atom": -0.062, "static_dielectric_constant": 10.992, "refractive_index": 2.698, "tauc_gap_ev": 1.764, "bulk_modulus_gpa": 11.27, "shear_modulus_gpa": 4.571, "electronic_dielectric_constant": 7.046, "hse06_gap_between_levels_at_gamma_ev": 1.455, "failures": [], "structure_from_the_learned_potential": {"cubic_cell_side_angstrom": 14.469, "positions_angstrom": {"As": [[10.499, 3.0, 2.127], [1.043, 11.026, 10.323], [11.835, 4.572, 5.334], [7.194, 2.311, 10.832], [12.358, 9.509, 7.917], [9.132, 13.813, 10.477], [9.876, 2.629, 13.021], [10.474, 9.311, 14.149], [3.36, 3.588, 10.776], [7.933, 10.422, 7.449], [3.137, 5.819, 5.734], [7.25, 9.152, 13.782], [0.732, 7.781, 1.24], [1.588, 1.781, 8.299], [3.893, 12.198, 12.395], [12.453, 12.687, 9.617], [4.834, 14.445, 0.223], [1.539, 2.384, 13.622], [13.116, 7.129, 10.33], [6.382, 0.121, 7.979], [6.121, 9.496, 10.259], [6.246, 6.985, 5.306], [3.14, 9.261, 8.56], [4.374, 8.044, 13.183], [12.42, 12.964, 2.94], [3.908, 1.392, 5.762], [4.433, 4.539, 7.396], [9.399, 6.988, 6.243], [3.435, 8.856, 3.327], [0.754, 12.213, 1.168], [5.752, 10.965, 4.516], [11.889, 4.082, 8.752]], "Ge": [[8.069, 0.58, 1.27], [3.217, 5.507, 0.284], [13.248, 4.358, 12.242], [12.615, 9.583, 2.362], [6.916, 0.026, 4.473]], "Se": [[11.542, 7.038, 5.248], [1.606, 11.542, 12.627], [10.12, 3.913, 6.835], [7.587, 2.298, 4.348], [11.215, 7.888, 1.478], [12.9, 2.728, 2.218], [1.648, 3.96, 5.221], [9.076, 9.369, 5.634], [9.032, 7.772, 12.973], [2.926, 2.547, 3.89], [13.108, 1.725, 4.366], [5.808, 9.126, 2.909], [3.078, 11.612, 9.115], [12.048, 2.293, 12.101], [3.703, 1.606, 9.436], [4.587, 14.168, 4.216], [2.572, 9.364, 1.14], [7.956, 13.65, 6.384], [6.922, 2.505, 2.11], [7.623, 2.129, 8.44], [14.078, 14.134, 0.233], [2.853, 5.223, 9.064], [7.726, 13.182, 2.697], [0.135, 4.284, 14.194], [5.325, 6.594, 0.391], [14.241, 7.979, 7.26], [4.868, 5.399, 4.141], [5.843, 7.37, 11.333], [10.406, 0.806, 1.134], [5.586, 10.078, 6.743], [13.539, 4.363, 7.033], [6.926, 10.849, 12.099], [0.592, 0.385, 9.962], [11.644, 13.583, 12.152], [8.228, 6.058, 4.34], [13.317, 11.586, 7.423], [6.198, 6.128, 7.642], [3.363, 11.101, 4.24], [14.362, 4.36, 10.214], [10.247, 4.401, 0.162], [3.639, 3.186, 0.057], [10.289, 12.783, 8.616], [1.687, 8.686, 10.379], [7.041, 0.219, 13.679], [14.365, 8.384, 3.43], [1.563, 9.295, 6.661], [8.173, 8.785, 9.206], [11.421, 10.968, 3.863], [1.858, 5.871, 2.193], [4.462, 12.057, 0.29], [3.784, 0.192, 12.548], [9.725, 12.236, 12.167], [12.96, 0.42, 8.854], [12.314, 9.471, 10.382], [11.168, 6.354, 9.138], [8.911, 3.954, 11.198], [0.263, 12.573, 3.506], [2.077, 0.106, 6.631], [5.665, 4.157, 11.112], [6.841, 13.113, 9.825], [11.683, 14.375, 4.753], [1.286, 1.058, 1.139], [2.418, 6.592, 12.82], [13.404, 10.754, 0.427], [12.341, 6.544, 12.572], [8.632, 10.432, 0.797]]}}, "structure_relaxed_by_dft": {"cubic_cell_side_angstrom": 14.523, "positions_angstrom": {"As": [[10.58, 2.986, 2.191], [0.883, 10.957, 10.75], [11.78, 4.647, 5.321], [7.061, 2.605, 11.027], [12.61, 9.422, 8.197], [9.336, 13.794, 10.064], [9.815, 2.711, 13.153], [10.597, 9.43, 14.298], [3.275, 3.972, 10.835], [7.804, 10.517, 7.351], [3.152, 5.966, 5.739], [7.316, 9.467, 13.904], [0.756, 7.68, 1.24], [1.549, 1.93, 8.396], [3.933, 11.519, 12.61], [12.475, 12.798, 8.899], [4.906, 14.18, 14.474], [1.653, 2.272, 13.583], [13.19, 6.937, 10.497], [6.365, 0.317, 8.073], [6.236, 9.825, 10.39], [6.25, 7.024, 5.25], [3.17, 9.482, 8.796], [4.387, 8.153, 13.25], [12.499, 12.904, 3.115], [3.813, 1.536, 5.77], [4.414, 4.695, 7.452], [9.361, 7.078, 6.203], [3.429, 8.867, 3.392], [0.809, 12.242, 1.363], [5.67, 11.067, 4.518], [11.663, 4.204, 8.732]], "Ge": [[8.033, 0.591, 1.2], [3.308, 5.464, 0.202], [13.253, 4.087, 12.225], [12.731, 9.5, 2.557], [6.781, 0.213, 4.417]], "Se": [[11.558, 7.12, 5.291], [1.58, 11.167, 13.06], [10.02, 4.051, 6.815], [7.475, 2.455, 4.149], [11.204, 7.96, 1.585], [12.976, 2.588, 2.286], [1.545, 4.178, 5.319], [9.019, 9.452, 5.596], [9.036, 7.963, 13.154], [2.654, 2.651, 3.968], [13.054, 1.714, 4.487], [5.781, 9.225, 2.914], [2.901, 11.775, 9.5], [11.927, 2.102, 12.21], [3.595, 1.863, 9.664], [4.461, 14.313, 4.261], [2.566, 9.292, 1.19], [7.929, 14.105, 6.379], [6.869, 2.565, 1.877], [7.661, 2.249, 8.681], [14.172, 14.102, 0.319], [2.841, 5.561, 9.04], [7.551, 13.317, 2.694], [0.174, 4.103, 14.118], [5.376, 6.64, 0.348], [14.407, 7.88, 7.436], [4.845, 5.412, 4.139], [6.026, 7.677, 11.483], [10.388, 0.805, 1.185], [5.478, 10.048, 6.713], [13.427, 4.283, 7.109], [7.208, 11.189, 12.169], [0.257, 0.563, 9.93], [12.233, 12.982, 11.346], [8.263, 6.113, 4.279], [14.183, 11.31, 7.782], [6.271, 6.192, 7.605], [3.28, 11.152, 4.254], [14.348, 4.283, 10.197], [10.355, 4.431, 0.226], [3.741, 3.136, 14.502], [10.284, 12.531, 8.127], [1.673, 8.682, 10.462], [7.184, 0.01, 13.618], [14.483, 8.175, 3.48], [1.484, 9.471, 6.83], [8.16, 9.003, 9.195], [11.749, 10.886, 4.217], [1.915, 5.742, 2.107], [4.696, 11.821, 0.407], [3.98, 13.924, 12.258], [10.037, 12.123, 11.656], [12.949, 0.556, 8.434], [12.558, 9.38, 10.619], [11.25, 6.572, 9.095], [8.886, 4.154, 11.409], [0.32, 12.792, 3.661], [2.128, 0.187, 6.821], [5.626, 4.538, 11.024], [7.019, 13.217, 9.774], [11.629, 14.406, 4.813], [1.409, 0.967, 1.068], [2.483, 6.623, 12.838], [13.474, 10.757, 0.669], [12.182, 6.191, 12.599], [8.796, 10.673, 0.847]]}}, "run_times": ["melt and quench on a learned NEP in LAMMPS, and an anneal on PET-MAD-S 1.6, 6 runs (97 to 103 atoms): 1,521 to 1,635 s each on 4 vCPUs (AMD EPYC).", "r²SCAN+rVV10 relaxation in VASP, 6 runs (97 to 103 atoms): 594 to 3,934 s each on 16 vCPUs (AMD EPYC).", "r²SCAN response to a field in VASP, 4 runs (97 to 103 atoms): 2,036 to 3,321 s each on 16 vCPUs (AMD EPYC).", "r²SCAN+rVV10 force constants in VASP, 4 runs (97 to 103 atoms): 518 to 1,012 s each on 16 vCPUs (AMD EPYC).", "r²SCAN+rVV10 elastic constants in VASP, 6 runs (97 to 103 atoms): 723 to 3,141 s each on 16 vCPUs (AMD EPYC, Intel Xeon).", "HSE06 levels in VASP, 4 runs (97 to 103 atoms): 224 to 320 s each on 16 vCPUs (AMD EPYC).", "r²SCAN optical spectrum in VASP, 4 runs (97 to 103 atoms): 616 to 1,071 s each on 16 vCPUs (AMD EPYC)."]}